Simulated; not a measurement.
{"formula": "WTeO6", "space_group": "R-3", "property": "refractive index and optical absorption", "method": {"name": "r²SCAN by independent particles, moved to HSE06's gap, without excitons, local fields, phonons or spin–orbit coupling", "program": "dft", "known_error": "In our tests on 54 crystals with direct gaps over 1.2 eV, it missed the refractive index measured below the gap by 3% on average, while Abbe numbers were about a quarter too high, and absorption near the edge was often only half the measured."}, "notes": ["If p, d or f levels of W and Te form a band edge, spin–orbit coupling mixes them, which can brighten a weak or forbidden transition, though not one that parity forbids.", "The onsets share the error of HSE06's gap. In our tests on 25 oxides of early transition metals to which it gave 2 to 4 eV, HSE06 missed the measured gap, mostly an edge of absorption, by 0.4 eV on average, and was usually too wide.", "Coordinates of k are in the reciprocal axes of the conventional cell.", "The remaining notes are on the crystal's structure and ground state.", "The gap in r²SCAN is typically 20 to 30% too narrow, by our tests."], "structure": {"cell": {"a": 5.069, "c": 13.114}, "sites": [["W", "3a", 0, 0, 0], ["Te", "3b", 0, 0, 0.5], ["O", "18f", 0.0003, 0.3964, 0.2504]], "relaxed_in": "r²SCAN", "starting_structure": "a calculated one from the Alexandria database"}, "values": {"refractive_index_at_long_wavelengths": 2.24, "electronic_permittivity": 5.01, "refractive_index_at_589_nm": 2.34, "refractive_index_at_589_nm_by_polarisation": {"across c": 2.32, "along c": 2.36}, "birefringence_at_long_wavelengths": 0.026, "birefringence_at_589_nm": 0.034, "abbe_number": 17, "onset_of_direct_absorption_at_1_per_μm_eV": 3.87, "onset_above_band_gap_eV": 0.48, "onset_of_direct_absorption_at_10_per_μm_eV": 4.17, "direct_absorption_at_589_nm_per_μm": 0, "efficiency_of_an_ideal_solar_cell_0.5_μm_thick_by_direct_absorption_percent": 0.1}, "ground_state": {"method": "r²SCAN", "program": "dft", "energy_above_hull_meV_per_atom": 22, "magnetic_order": "none"}, "notes_on_the_results": {"notes": ["Every transition is moved up by 0.96 eV, which makes the least direct gap 3.84 eV, as in HSE06. The band gap in HSE06 is 3.39 eV, and without phonons nothing is absorbed between the two.", "The transition across r²SCAN's least direct gap, at the zone-boundary point k = (0, 0.5, 1), is forbidden or nearly so: its Kane energy 2|p|²/m is under 0.01 eV. The first transition at that point whose mean Kane energy is 1 eV or more lies 0.29 eV higher.", "The polarisations' onsets lie close together: their spread, from where one reaches 1 per μm to where all do, is 0.02 eV.", "Up to 11 eV, the mean ε₂, smoothed, has peaks of 12 at 5.5 eV, 5.2 at 7.0 eV and 3.1 at 9.6 eV."]}, "run_times": {"this_property": ["HSE06 single point with band energies (8 atoms, 98 k-points, bands at 2 k-points): 11 s on 16 vCPUs (AMD EPYC).", "r²SCAN single point with independent-particle optics, 2 runs (8 atoms, 6×6×6 k-mesh): 8 s (1 k-point for the optics, 18 empty bands) and 8.3 min (28 empty bands) on 4 vCPUs (AMD EPYC).", "Together these used 37 vCPU-minutes."]}}